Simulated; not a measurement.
{"formula": "Hf(CN2)2", "space_group": "Pbcn", "property": "Seebeck coefficient against doping and temperature", "of": {"carriers": "electrons"}, "method": {"name": "Boltzmann equation at a constant relaxation time, on r²SCAN's bands with spin–orbit coupling", "program": "The DFT code and BoltzTraP2 26.3.1", "known_error": "In our only tests with gaps over 1 eV in r²SCAN, on three oxides and TiCoSb, whose gaps reach 2.2 eV, it fell short of all 14 measured coefficients, typically by a third. Our checks add no k-points between the lines that a note describes, so a value can occasionally be off by several times what they show, above all where many bands cross near an edge, as in a supercell."}, "notes": ["Each mass is that of one parabolic band with as many electrons and the same conductivity or Seebeck coefficient.", "The values without an axis are for grains of all orientations side by side.", "While one sign of carrier conducts, the coefficient depends on how the relaxation time changes with energy, and not on its length. The second set of values has scattering in proportion to the density of states, which in doped crystals missed measurements by more, nearly always falling short, and sometimes had the wrong sign.", "Doping only moves the Fermi level in the static crystal's bands, which is crude at 10²¹ per cm³. Phonon drag and polarons are left out, and whether the crystal can be so doped or so heated isn't calculated.", "The remaining notes are on the crystal's structure and ground state.", "The gap in r²SCAN is typically 20 to 30% too narrow, by our tests."], "caution": "Some of these results are doubtful; see the notes after them.", "structure": {"cell": {"a": 9.234, "b": 8.236, "c": 5.945}, "sites": [["Hf", "4c", 0, 0.1135, 0.25], ["C", "8d", 0.2353, 0.1449, 0.6118], ["N", "8d", 0.1208, 0.0744, 0.5607], ["N", "8d", 0.1546, 0.2872, 0.1579]], "relaxed_in": "r²SCAN", "starting_structure": "a calculated one from the Open Quantum Materials Database"}, "values": {"net_doping_per_cm3": [1e+18, 1e+19, 1e+20, 1e+21], "seebeck_coefficient_microvolt_per_K": {"300 K": [-532, -337, -168, -84], "600 K": [-677, -480, -291, -140], "900 K": [-751, -553, -358, -180]}, "seebeck_coefficient_with_scattering_by_density_of_states_microvolt_per_K": {"300 K": [-459, -263, -83, -15], "600 K": [-569, -371, -180, -52], "900 K": [-645, -447, -254, -97]}, "seebeck_coefficient_by_axis_microvolt_per_K": {"a": {"300 K": [-534, -339, -172, -87], "600 K": [-684, -487, -298, -146], "900 K": [-757, -559, -364, -185]}, "b": {"300 K": [-527, -331, -156, -59], "600 K": [-650, -453, -262, -110], "900 K": [-721, -522, -328, -153]}, "c": {"300 K": [-532, -336, -165, -98], "600 K": [-680, -483, -295, -148], "900 K": [-754, -556, -361, -183]}}, "conductivity_over_relaxation_time_1e18_per_ohm_m_s": {"300 K": [0.024, 0.23, 2.1, 13], "600 K": [0.016, 0.16, 1.5, 12], "900 K": [0.012, 0.12, 1.2, 10]}, "conductivity_over_relaxation_time_by_axis_1e18_per_ohm_m_s": {"a": {"300 K": [0.045, 0.44, 4.0, 26], "600 K": [0.031, 0.31, 3.0, 24], "900 K": [0.025, 0.25, 2.5, 22]}, "b": {"300 K": [0.016, 0.15, 1.4, 6.5], "600 K": [0.0091, 0.09, 0.84, 5.4], "900 K": [0.0062, 0.061, 0.59, 4.6]}, "c": {"300 K": [0.01, 0.1, 0.91, 5.3], "600 K": [0.0069, 0.069, 0.66, 5.2], "900 K": [0.0055, 0.055, 0.54, 4.7]}}, "fermi_level_above_the_conduction_band_bottom_eV": {"300 K": [-0.09, -0.03, 0.04, 0.16], "600 K": [-0.27, -0.15, -0.02, 0.13], "900 K": [-0.47, -0.29, -0.11, 0.09]}, "conductivity_mass_in_electron_masses": {"300 K": [1.2, 1.2, 1.4, 2.2], "600 K": [1.8, 1.8, 1.9, 2.4], "900 K": [2.3, 2.3, 2.3, 2.7]}, "seebeck_mass_in_electron_masses": {"300 K": [1.4, 1.4, 1.6, 2.9], "600 K": [2.1, 2.1, 2.2, 2.8], "900 K": [2.4, 2.5, 2.5, 2.7]}, "highest_power_factor_over_relaxation_time_1e10_W_per_m_K2_s": {"300 K": 8.9, "600 K": 23, "900 K": 34}, "doping_at_that_power_factor_per_cm3": {"300 K": 1e+21, "600 K": 1e+21, "900 K": 1e+21}, "seebeck_coefficient_at_that_power_factor_microvolt_per_K": {"300 K": -85, "600 K": -140, "900 K": -180}, "with_a_coefficient_of_at_least_100_microvolt_per_K": {"highest_power_factor_over_relaxation_time_1e10_W_per_m_K2_s": {"300 K": 8.4}, "doping_at_that_power_factor_per_cm3": {"300 K": 6e+20}, "seebeck_coefficient_at_that_power_factor_microvolt_per_K": {"300 K": -101}}, "gap_of_these_bands_eV": 3.11}, "ground_state": {"method": "r²SCAN", "program": "dft", "energy_above_hull_meV_per_atom": 25, "magnetic_order": "none"}, "notes_on_the_results": {"notes": ["The bands have a gap of 3.11 eV, against a gap of 3.11 eV without spin–orbit coupling.", "Within 0.3 eV of their bottom, the conduction bands have minima at Γ (one valley), at a point near k = (0, 0, 0.4) (2 valleys, 0.10 eV higher), at a point near k = (0, 0, 0.3) (2 valleys, 0.15 eV higher) and at the zone-boundary point k = (0.5, 0.5, 0) (one valley, 0.29 eV higher). Here k is in the reciprocal axes of the conventional cell. Valleys with a barrier of under 15 meV between them count as one. Where two bands cross, the interpolation can make the crossing look like a valley.", "The sums count the calculated bands' states within 1.2 eV of the band edges, with BoltzTraP2's limit on the Fermi function's argument (fd._FD_XMAX) set to 60. For the second set, our script finds the mean squared velocity at each energy in bins of 0.005 meV, on up to eight randomly shifted k-meshes.", "BoltzTraP2 interpolated the bands from 409 k-points that symmetry leaves distinct, and misses further points near the edges by about 1 meV. The crystal's lattice planes lie up to 9.2 Å apart, so each k-point near a band edge was put on a line of 12 across the zone, at right angles to those planes. As a check, the sums were repeated with lines of half as many, and with a Fourier series that is smoother from one line to the next, each time with other random shifts. That changes the given tables of Seebeck coefficients and conductivities by 4% or less, with a coefficient's size taken as at least 86 μV/K and at most 500.", "The highest power factor is sought among the dopings of 10¹⁷ to 10²¹ per cm³ that give the coefficient the carriers' own sign, and leave the Fermi level within 0.5 eV of the gap. At 600 and 900 K it is still rising at one of those limits. At 300 K its coefficient is under 100 μV/K in size, so the carriers' own conduction of heat would leave a poor thermoelectric."]}, "run_times": {"this_property": ["r²SCAN+SOC single point with band energies, 3 runs (28 atoms, 24 k-points): from 32 s (bands at 24 k-points) to 89 s (bands at 76 k-points) on 16 vCPUs (AMD EPYC), summing to 2.6 min.", "r²SCAN+SOC single point with band energies, 2 runs (28 atoms, 24 k-points): 3.4 min (bands at 151 k-points) and 4.1 min (bands at 152 k-points) on 16 vCPUs (Intel Xeon).", "BoltzTraP2, band interpolation and Boltzmann transport, 3 runs (28 atoms, 18 bands): from 13 s (278 irreducible k-points) to 19 s (409 irreducible k-points) on 4 vCPUs (AMD EPYC), summing to 45 s.", "BoltzTraP2, band interpolation and search for valleys (28 atoms, 18 bands, 112 irreducible k-points): 2 s on 4 vCPUs (AMD EPYC).", "Together these used 2.7 vCPU-hours."]}}